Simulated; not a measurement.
{"kind": "the pinning of a ferroelectric domain wall by a point defect", "material": "HfO₂", "phase": "the polar orthorhombic phase (Pca2₁), with its long axis a, its polar and spacer layers of oxygen stacked along b, and its polar axis c. Its non-polar parent is taken as the cubic fluorite", "condition": "on its own relaxed lattice", "wall": "180° wall on (100), with the tetragonal pattern kept and the polar layers in register", "domains": "B is A under the operation (−a,b,−c) about a cation's site of the cubic fluorite. The tetragonal pattern is the oxygen columns' alternating shift along a.", "route": "As the wall moves, each oxygen stays within its own tetrahedron of cations.", "defect": "Mg in place of Hf, with a charge of −2", "site": "at (0, 0, 0) of the non-polar parent's cell", "method": "Plane-wave PAW DFT at 0 K, with no applied field and no zero-point energy, in our DFT code, whose builds are named with the runs below. The main method is r²SCAN+rVV10, on whose forces the structures were relaxed. The periodic cell has 192 sites and two walls, and is 42 Å long. Its vectors are held at the clean cell's, midway through a step. The defect repeats every 7.1 Å along the wall, one to 51 Å², and every energy is for that area. A uniform background balances its charge, with no correction. Its images make a charged sheet, whose field can attract a wall that is more polarisable than a domain. One wall was put at 6 places, 2.6 Å apart. At each, the defect began on its own site, wherever the switching had carried that, and its diffusion wasn't searched. Deep in a domain the defect lies 11.8 Å or more from either wall. Each time DFT relaxed it, the learned potential PET-MAD then relaxed 11 shaken copies, and DFT tried the lowest other forms that it found, and those from the wall's other places, if any. PET-MAD also relaxed up to 8 starts each time with one nearby oxygen moved by about 1 Å. DFT tried up to three low forms from those, and any like forms from the other places, short of a hop, which lowered none of the structures. A wall's stated distance leaves out any slide or lean of under a fifth of a step. At its lowest place, the host's moves and any empty site count from a clean cell whose wall lies only about there, which can shift them by 0.1 Å or more. A climbing elastic band joins each place to the next. It began on the clean wall's path, and on another too where PET-MAD found a lower one from other orders of the moving rows. The values in r²SCAN, PBEsol, LDA and HSE06 are single points on the main method's structures, stretched to each one's own lattice, which tend to agree better than separate relaxations would. Our DFT code's energies are on a shifted 2×2×1 k-mesh, at a cutoff of 540 eV (510 in HSE06). Its search for lower electronic states was on for each of those points, which were closed shells, without spin.", "numerical_checks": "For 55 cases in AlN, GaN and ZnO, a cell of 1.5 or 2 times the area, with longer columns, changed 54 bindings by 0.012 eV on average (7% of their mean size, and 0.15 eV at most, though some under 0.04 eV rose by half or more), and one by 0.22 eV, or 46% (GaN's N vacancy with a charge of +3, which took another form in the wider cell). But the barrier through the defect, less the clean wall's, fell in 46 of the 47 that have one, on average by about 100% of its mean size, and in nine enough to change its sign. For three defects in PbTiO₃, at 2.25 times the area, those two changes were 27% and 87%. For six at HfO₂'s Pbca wall, at twice the area, they were 7% and 104%, and for a charged vacancy the second changed sign. At another of HfO₂'s (010) walls three bindings fell by 8 to 38%, most for a charged vacancy that had held the wall partway through a step. So barriers, and such bindings, hold only for the cell that is named. Other walls of fluorites, and the niobates, hadn't been compared so. In 16 cases VASP's bindings on the same structures differed by 4% on average. Three times as many shaken copies changed none of 15 defects in AlN, HfO₂ and PbTiO₃ by over 1 meV, but shakes can miss a lower form altogether. Only fluorites can have had such starts, and the method says if they did. ", "series": ["The 180° wall on (100), with the tetragonal pattern kept and the polar layers in register, moving so that each oxygen stays within its own tetrahedron of cations, in HfO₂, on its own relaxed lattice, with a defect at (0, 0, 0) of the non-polar parent's cell, in a supercell of 192 sites, changing the defect", "The 180° wall on (100), with the tetragonal pattern kept and the polar layers in register, moving so that each oxygen stays within its own tetrahedron of cations, with Mg in place of a cation, with a charge of −2, at (0, 0, 0) of the non-polar parent's cell, in a supercell of 192 sites, changing the crystal"], "lab_check": "No measured wall energy, barrier or binding energy was found for HfO₂ or ZrO₂, so these values are unchecked. Of the first twelve 180° walls calculated in Hf₀.₅Zr₀.₅O₂, the main method's lowest is the one that is locally Pbca, which is the one that has been imaged (PMC8814215). That is a weak test, since earlier calculations agree. A preprint's line scans find more La at two of HfO₂'s walls than in the domains (arXiv:2603.15041), and our mark, set beforehand, was that La paired with a vacancy binds by over 0.05 eV at more than half of the walls. It does so at four of the six that were calculated, one of them by only 0.07 eV, and the other two give no binding, since the vacancy hops. That too is weak, as it tests only a sign, and our rule for telling a hop was settled after those runs.", "doubts": ["A free wall's step shifts one domain by 0.7 Å against the other. The fixed cell hinders that, which favours places midway through a step.", "Some of these results are doubtful; see the notes after them."], "frame": "The wall lies in the xy plane, with the domain A above it and B below, and a step moves it upwards, so that B grows. From the non-polar parent, A's cations are shifted against its anions towards +x, and B's towards −x, and at a 90° wall both towards +z as well. A row is a line of atoms along x.", "meanings": "The binding energy is how far the lowest of the wall's places lies below the defect deep in the domain that it prefers. It's about zero or negative for a defect that repels the wall. The highest climb is the largest rise from any place to a later one as the wall passes, where steps beyond those calculated are taken to have the clean barrier.", "binding_energy_eV": {"r²SCAN+rVV10": 0.02, "r²SCAN": 0.014, "PBEsol": 0.021, "LDA": 0.03, "HSE06": 0.015}, "energy_deep_in_B_less_that_deep_in_A_eV": {"r²SCAN+rVV10": 0.006, "r²SCAN": 0.007, "PBEsol": 0.005, "LDA": 0.005, "HSE06": 0.007}, "clean_wall's_barrier_eV": {"r²SCAN+rVV10": 0.308, "r²SCAN": 0.321, "PBEsol": 0.321, "LDA": 0.316, "HSE06": 0.337}, "barrier_of_the_step_through_the_defect_upwards_and_downwards_eV": {"r²SCAN+rVV10": [0.309, 0.304], "r²SCAN": [0.294, 0.289], "PBEsol": [0.302, 0.298], "LDA": [0.333, 0.33], "HSE06": [0.295, 0.289]}, "highest_climb_to_pass_the_defect_upwards_and_downwards_eV": {"r²SCAN+rVV10": [0.345, 0.35], "r²SCAN": [0.346, 0.343], "PBEsol": [0.347, 0.35], "LDA": [0.364, 0.367], "HSE06": [0.359, 0.352]}, "agreement": "The methods agree on the sign of the defect's binding energy to the wall, and span 53% of the largest value. The methods disagree on the sign of the barrier of the step through the defect, as the mean of its two directions, less the clean wall's, and span 135% of the largest value. The methods agree on the sign of the highest climb to pass the defect, in the harder direction, less the clean wall's barrier, and span 57% of the largest value.", "as_the_wall_passes": {"states": ["defect deep in A", "wall 6.6 Å below the defect", "top of band 1", "wall 3.9 Å below the defect", "top of band 2", "wall 1.3 Å below the defect", "top of band 3", "wall 1.3 Å above the defect", "top of band 4", "wall 3.9 Å above the defect", "top of band 5", "wall 6.5 Å above the defect", "defect deep in B"], "energies_eV": {"r²SCAN+rVV10": [0.0, -0.015, 0.288, -0.015, 0.302, 0.021, 0.33, 0.026, 0.302, -0.02, 0.288, -0.01, 0.006], "r²SCAN": [0.0, -0.014, 0.307, -0.005, 0.326, 0.037, 0.331, 0.042, 0.326, -0.011, 0.307, -0.009, 0.007], "PBEsol": [0.0, -0.014, 0.302, -0.016, 0.311, 0.027, 0.329, 0.032, 0.31, -0.021, 0.303, -0.01, 0.005], "LDA": [0.0, -0.015, 0.292, -0.027, 0.292, 0.003, 0.336, 0.006, 0.292, -0.03, 0.292, -0.012, 0.005], "HSE06": [0.0, -0.015, 0.319, -0.003, 0.339, 0.045, 0.34, 0.051, 0.338, -0.009, 0.318, -0.011, 0.007]}}, "in_r²SCAN+rVV10": {"clean_wall_energy_mJ_per_m2": 276, "single_domain": {"lattice_Å": {"a": 5.231, "b": 5.018, "c": 5.043}, "change_of_polarisation_as_the_wall_passes_by_Berry_phases_µC_per_cm2": 108.0}, "deep_in_A": {"Mg in place of Hf": {"distances_to_the_nearest_counter_ions_Å": [2.04, 2.12, 2.13, 2.16, 2.23, 2.3, 2.48, 3.17], "Bader_charge": 1.78}, "furthest_move_of_a_host_atom": "O, by 0.15 Å"}, "deep_in_B": {"Mg in place of Hf": {"distances_to_the_nearest_counter_ions_Å": [2.04, 2.12, 2.13, 2.16, 2.23, 2.3, 2.48, 3.18], "Bader_charge": 1.78}, "furthest_move_of_a_host_atom": "O, by 0.16 Å"}, "at_the_lowest_of_the_wall's_places": {"Mg in place of Hf": {"distances_to_the_nearest_counter_ions_Å": [2.06, 2.1, 2.11, 2.13, 2.28, 2.34, 2.49, 3.01], "Bader_charge": 1.78}, "furthest_move_of_a_host_atom": "O, by 0.15 Å"}}, "from_the_last_filled_level_to_the_first_empty_one_on_the_k-mesh_deep_in_A_deep_in_B_and_at_the_lowest_place_eV": {"about": "The charged sheet bends the bands across this cell, which can narrow these by 1 eV or more, and in a squat cell its images can widen them. So they're neither the crystal's gap nor a lone defect's level.", "r²SCAN+rVV10": [3.52, 3.45, 3.39], "HSE06": [4.51, 4.45, 4.39], "with_the_walls_and_no_defect": {"r²SCAN+rVV10": 4.85, "HSE06": 6.02}}, "structure_in_r²SCAN+rVV10": {"about": "The atoms within 3.9 Å of the defect at the lowest of the wall's places, in Å from it.", "atoms": ["Mg 0.000 0.000 0.000", "O -0.919 -1.575 0.963", "O 1.123 1.066 1.423", "O 1.826 -0.914 -0.548", "O -0.820 -0.891 -1.757", "O 1.186 1.503 -1.232", "O -1.384 1.538 -1.092", "O -1.446 1.132 1.688", "O 1.585 -1.548 2.038", "Hf 2.403 0.113 -2.198", "Hf -2.579 0.112 -2.193", "Hf 2.381 2.437 0.372", "Hf -0.104 2.418 -2.538", "O -3.360 -0.892 -0.530", "Hf -0.102 2.384 2.597", "Hf -2.607 2.414 0.335", "Hf 2.436 -2.603 0.335", "Hf -0.109 -2.551 -2.553", "Hf -0.123 -2.568 2.546", "O -0.837 3.439 0.911", "Hf -2.662 -2.580 0.372", "Hf 2.352 0.089 2.916"]}, "notes_on_the_results": {"doubts": ["The clean barrier in this cell is 12% below that of the same wall in its narrowest cell, for equal areas."]}, "run_times": ["r²SCAN+rVV10 relaxation of the unit cell in our DFT code, with starts or steps proposed by the learned potential PET-MAD, and its Berry phases (12 atoms): 73 s on 8 vCPUs (AMD EPYC).", "r²SCAN+rVV10 relaxations and elastic bands of a clean wall in our DFT code, with starts or steps proposed by the learned potential PET-MAD (96 atoms): 3,454 s on 8 vCPUs (AMD EPYC).", "r²SCAN+rVV10 single points in our DFT code, with a search for lower electronic states (96 atoms): 697 s on 8 vCPUs (AMD EPYC).", "r²SCAN+rVV10 relaxations and elastic bands of the clean wall in the defect's cell, in our DFT code, with starts or steps proposed by the learned potential PET-MAD (192 atoms): 2,606 s on 32 vCPUs (AMD EPYC).", "r²SCAN+rVV10 relaxations of the defect with the wall at one place, in our DFT code, with starts or steps proposed by the learned potential PET-MAD, 8 runs (192 atoms): 301 to 1,299 s each on 16 vCPUs (AMD EPYC, Intel Xeon).", "r²SCAN+rVV10 relaxations in our DFT code, where the defect's forms at the wall's places differed, from each other's: 9 s on 16 vCPUs (AMD EPYC).", "a search by the learned potential PET-MAD for forms of the defect with one anion moved far, and r²SCAN+rVV10 relaxations in our DFT code of any low ones, 8 runs: 74 to 181 s each on 16 vCPUs (AMD EPYC, Intel Xeon).", "r²SCAN+rVV10 elastic bands of one step of the wall, in our DFT code, with starts or steps proposed by the learned potential PET-MAD, 5 runs (192 atoms): 1,365 to 2,349 s each on 16 vCPUs (AMD EPYC, Intel Xeon).", "r²SCAN+rVV10 single points in our DFT code, with a search for lower electronic states, 2 runs (192 atoms): 1,169 to 4,878 s each on 16 vCPUs (AMD EPYC, AMD EPYC 9755).", "r²SCAN relaxation of the unit cell in our DFT code, with starts or steps proposed by the learned potential PET-MAD, and its Berry phases (12 atoms): 61 s on 8 vCPUs (AMD EPYC).", "r²SCAN single points in our DFT code, with a search for lower electronic states, 2 runs (192 atoms): 1,146 to 4,969 s each on 16 vCPUs (AMD EPYC, AMD EPYC 9755).", "PBEsol relaxation of the unit cell in our DFT code, with starts or steps proposed by the learned potential PET-MAD, and its Berry phases (12 atoms): 63 s on 8 vCPUs (AMD EPYC).", "PBEsol single points in our DFT code, with a search for lower electronic states, 2 runs (192 atoms): 296 to 1,808 s each on 16 vCPUs (AMD EPYC, Intel Xeon).", "LDA relaxation of the unit cell in our DFT code, with starts or steps proposed by the learned potential PET-MAD, and its Berry phases (12 atoms): 55 s on 8 vCPUs (AMD EPYC).", "LDA single points in our DFT code, with a search for lower electronic states, 2 runs (192 atoms): 282 to 1,135 s each on 16 vCPUs (AMD EPYC).", "HSE06 relaxation of the unit cell in our DFT code, with starts or steps proposed by the learned potential PET-MAD (12 atoms): 63 s on 8 vCPUs (AMD EPYC).", "HSE06 single points in our DFT code, with a search for lower electronic states, 2 runs (192 atoms): 195 to 363 s each on one H100."]}